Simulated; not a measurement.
{"film": "amorphous In–Ga–Zn oxide (In:Ga:Zn = 2:1:3)", "defect": "one added H", "method": "Plane-wave PAW DFT in VASP 6.6.1, with the potentials In_d, Ga_d_GW, Zn, O and H, at 450 eV, in a periodic amorphous cell of about 72 metal atoms, made self-consistent at the one k-point (¼, ¼, ¼). Each run begins with a rough one in PBEsol, which in a charged cell gives a BRMIX warning, as it starts from neutral atoms. Every run is a single point at a structure that r²SCAN relaxed in our DFT code, in a cell that a learned potential had quenched. A defect's structure is a minimum from a search about one site. It needn't be the lowest there, nor its charge the stable one. The cell has one defect for about 100 O, and a uniform background cancels any charge. Its O are matched to the perfect film's by the least movement, which also names any vacant site, and a distance from the defect is from the nearest of that site and its H. r²SCAN and LAK are meta-GGAs, and HSE06 is a screened hybrid. A quadrupole coupling, as NMR sees it, is C_Q = eQV_zz/h, where V_zz is the largest principal value in size of the electric field gradient at the nucleus, with the atoms at rest and no spin. η is that tensor's asymmetry, from 0 to 1, and near 1 the sign of C_Q means little. Q is 2.85783 for ²H, −25.58 for ¹⁷O, 772 for ¹¹⁵In, 107 for ⁷¹Ga and 122 for ⁶⁷Zn, in mb (Pyykkö, Mol. Phys. 116, 1328, 2018), the last good to 8%. The cores are frozen, so their polarisation is left out. The atoms described are any H, any hydroxyl's O, the nearest metal to any H on metal and, where electrons are trapped, the nearby metal or pair of metals whose spheres gain most s electrons in r²SCAN. Beside an H, those must also match the metals that hold the electrons in our DFT code. If that leaves no O or no metal, the most changed one is added, which is that within 4 Å whose 1s level the defect moves most, up or down. In, Ga and Zn count as bonded to O within 2.65, 2.35 and 2.5 Å, and to H within 2.45, 2.2 and 2.25, and H to O within 1.3.", "film's_making": "The film is modelled by 7 cubic, periodic and stoichiometric cells of 162 atoms, with no surface and no hydrogen of their own. A learned potential cooled each from a melt, at 10 K/ps from 1,900 to 700 K, at no pressure. 3 more of this film's cells were dropped for beginning to crystallise. r²SCAN relaxed the cells to zero pressure, though a cube keeps a shear stress of about 1 GPa, and aged them: it put a vacancy (neutral, and +2) or a proton at each O, or a hydride beside each metal atom, relaxed, undid that and relaxed again, and kept any form that was over 0.04 eV lower with no O–O or metal–metal bond. A wider search can still find lower ones. A sputtered or ALD film isn't made so, and its structure may differ.", "known_errors": "Against PySCF's r²SCAN with all electrons in 11 small molecules, the gradients at In, Ga and Zn were on average 10 to 12% too small with the usual potentials, and 2 to 4% with semicore ones, which free the next s and p shells. With either they were about 4% too small at O, and 3% too large at H. In four cells of amorphous InGaZnO₄, semicore potentials raised In's by 10%, Ga's by 9% and Zn's by 4%. No value here is corrected for that. In five defects' cells with the usual potentials, a cutoff of 600 eV or four k-points moved an element's in r²SCAN by under 1% on average. No larger cell was tried, and no second code has repeated a film.", "lab_check": "Against seven measured couplings of Zn, Ga and O in crystalline oxides and hydroxides, r²SCAN's median miss was 20%, which misses our bar of 15%, LAK's 20% and HSE06's 18%. r²SCAN's were 20 to 26% too small at three Ga, 43% at the one Zn, and up to 17% too large at three O. With semicore potentials, which we tried afterwards, its median miss was 18%. We found none at In or H, or in a film.", "series": "Quadrupole couplings: added H atoms in amorphous In–Ga–Zn oxide (In:Ga:Zn = 2:1:3)", "cell": {"name": "cell 2, site 161, from a later search", "atoms_with_no_defect": "In24 Ga12 Zn36 O90", "side_Å": 12.63, "film's_density_g/cm³": 6.06}, "charge": "−1", "hydrogen_is": "H on metal", "atoms_within_4_Å_of_the_defect_or_described_below,_by_their_numbers_in_this_cell,_xyz_in_Å": "H 162: 0.00 0.00 0.00; Zn 56: -0.95 -1.36 -0.54; In 18: 0.27 1.76 -0.59; O 104: 0.43 -2.54 -1.33; O 147: -2.01 -0.50 -2.03; Zn 40: 2.10 -1.92 -0.74; O 157: -2.76 0.36 0.97; O 117: 1.97 1.27 -1.81; O 122: -0.44 -1.21 2.80; O 107: -1.72 2.54 -0.46; O 116: 3.09 0.51 0.98; O 124: -2.27 -2.32 0.52; O 161: -0.39 1.96 -2.68; Zn 44: 0.76 -2.54 2.11; Ga 34: -0.94 0.33 -3.32; O 145: -0.68 2.46 2.45; In 2: -3.39 0.86 -0.96; O 148: 1.43 3.38 0.07; In 20: -2.52 -1.18 2.40; O 141: 2.41 -2.62 1.08; In 22: -2.59 2.34 1.49; In 7: -0.37 0.72 3.84; O 142: 0.36 -0.80 -3.89", "about_this_form": ["This form came from a search for H on metal, which usually isn't the lowest at this charge: in r²SCAN a hydroxyl beside a metal–metal bond is often lower.", "The film doesn't go back once this defect is undone, so its changes include a lasting rearrangement."], "nuclei": [{"nucleus": "²H of atom 162", "is": "an H on metal", "neighbours_(and_how_many_O_each_metal_has)": "Zn at 1.75 Å (3 O), In at 1.88 Å (4 O); nearest O at 2.90 and 2.90 Å", "C_Q_MHz": {"r²SCAN": 0.06, "LAK": 0.062, "HSE06": 0.063}, "η": {"r²SCAN": 0.21, "LAK": 0.21, "HSE06": 0.22}}, {"nucleus": "¹⁷O of atom 157", "is": "the most changed O within 4 Å", "neighbours_(and_how_many_O_each_metal_has)": "In at 2.05 Å (5 O), In at 2.09 Å (6 O), In at 2.11 Å (6 O)", "from_the_defect_Å": 2.95, "in_the_perfect_film": "In at 2.09 Å (5 O), Zn at 2.10 Å (4 O), In at 2.15 Å (5 O), In at 2.26 Å (6 O)", "moved_from_there_Å": 0.27, "in_the_perfect_film_in_r²SCAN": {"C_Q_MHz": 3.59, "η": 0.32}, "C_Q_MHz": {"r²SCAN": 4.41, "LAK": 4.01, "HSE06": 4.7}, "η": {"r²SCAN": 0.39, "LAK": 0.39, "HSE06": 0.4}}, {"nucleus": "⁶⁷Zn of atom 56", "is": "the nearest metal to an H on metal", "neighbours": "O at 1.95, 1.98 and 2.02 Å; H at 1.75 Å; nearest metal Zn at 3.11 Å", "from_the_defect_Å": 1.75, "in_the_perfect_film": "O at 1.84, 1.91, 2.04 and 2.10 Å; nearest metal In at 2.95 Å", "moved_from_there_Å": 0.6, "in_the_perfect_film_in_r²SCAN": {"C_Q_MHz": -31.9, "η": 0.53}, "C_Q_MHz": {"r²SCAN": 14.3, "LAK": 14.4, "HSE06": 14.5}, "η": {"r²SCAN": 0.74, "LAK": 0.74, "HSE06": 0.76}}], "other_atoms_within_4_Å": {"columns": "the atom (and its neighbours), its distance from the defect in Å, C_Q in MHz in the perfect film in r²SCAN, the same here in r²SCAN, LAK and HSE06, and η here in r²SCAN", "rows": ["In 18 (4 O and 1 H, was 5 O) 1.88 212 223 220 234 0.32", "O 104 (In2Zn2, was InZn2) 2.90 5.56 1.78 1.72 1.77 0.22", "O 147 (InGaZn2) 2.90 -2.57 -1.97 -1.89 -2.09 0.56", "Zn 40 (3 O, was 4 O) 2.94 -32.2 54.2 55.0 54.8 0.55", "O 117 (In2Ga) 2.96 4.69 4.53 4.15 4.78 0.47", "O 122 (In2Zn, was In3Zn) 3.09 2.96 3.61 3.32 3.75 0.84", "O 107 (In3Zn, was In2Zn2) 3.10 3.04 2.13 1.94 2.28 0.68", "O 116 (InZn2, was InZn3) 3.28 -3.13 3.55 3.26 3.71 0.66", "O 124 (InZn3) 3.29 3.22 3.00 2.93 3.03 0.53", "O 161 (InGa2Zn) 3.34 2.44 2.59 2.52 2.58 0.81", "Zn 44 (4 O) 3.39 -25.5 -24.1 -24.5 -25.1 0.92", "Ga 34 (4 O) 3.47 -8.4 -8.6 -8.6 -9.0 0.63", "O 145 (In2GaZn) 3.54 -1.88 -1.58 -1.56 -1.59 0.24", "In 2 (6 O, was 5 O) 3.62 239 -220 -219 -232 0.82", "O 148 (In2Zn) 3.67 -4.41 -4.98 -4.81 -5.25 0.73", "In 20 (6 O) 3.67 154 -115 -115 -121 0.39", "O 141 (InZn3) 3.72 3.03 -1.95 -1.87 -2.09 0.77", "In 22 (5 O) 3.79 -255 -308 -304 -327 0.23", "In 7 (6 O) 3.93 195 196 193 209 0.07", "O 142 (InGaZn) 3.99 4.39 4.58 4.23 4.79 0.85"]}, "run_times": ["r²SCAN ground state, with core levels and field gradients, in VASP, 2 runs (162 to 163 atoms): 532 to 1,687 s each on 16 vCPUs (AMD EPYC, Intel Xeon).", "LAK ground state, with core levels and field gradients, in VASP (163 atoms): 512 s on 16 vCPUs (AMD EPYC).", "HSE06 ground state, with core levels and field gradients, in VASP (163 atoms): 2,515 s on 16 vCPUs (AMD EPYC)."]}